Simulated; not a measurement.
{"formula": "RbBaTaO4", "space_group": "P2_1/m", "property": "relaxed structure and formation energy", "method": {"name": "r²SCAN+rVV10", "program": "dft"}, "notes": ["A learned potential took the relaxation's first steps, and DFT finished it. No distortion of lower symmetry was looked for, except any that an order of spins or orbitals brings, so the crystal may be unstable against one.", "The values with spin–orbit coupling rest on a further run, with no atom moved. All the others leave it out.", "The hull is built from a list of measured and predicted phases of these elements, in the same method. Most of those were relaxed by a learned potential and then loosely by DFT, which in a few left the potential's cell as it was.", "In our tests the cohesive energies of 22 transition metals missed by 0.4 eV per atom on average, and a compound carries its elements' errors in proportion.", "A label such as O1 counts that element's sites, in the structure's order.", "The formation energy is relative to bcc Rb, bcc Ba, bcc Ta and O₂ molecules.", "Our list of phases has no other structure of this formula, so none was compared.", "In a wide-gap oxide of Ti, V, Nb, Ta, Mo or W, the gap in r²SCAN+rVV10 is typically 0 to 15% below the measured edge of absorption, by our tests."], "structure": {"cell": {"a": 6.918, "b": 6.257, "c": 8.109, "beta": 90.04}, "sites": [["Rb", "2e", 0.1098, 0.25, 0.3652], ["Ba", "2e", 0.3108, 0.25, 0.9109], ["Ta", "2e", 0.812, 0.25, 0.8576], ["O", "2e", 0.9336, 0.25, 0.059], ["O", "2e", 1.0053, 0.25, 0.6984], ["O", "4f", 0.3542, 0.5178, 0.1566]], "relaxed_in": "r²SCAN+rVV10", "before_relaxation": {"source": "a calculated one from the Alexandria database", "space_group": "P2_1/m", "cell": {"a": 6.957, "b": 6.529, "c": 8.089, "beta": 93.57}, "sites": [["Rb", "2e", 0.1278, 0.25, 0.3718], ["Ba", "2e", 0.3087, 0.25, 0.9205], ["Ta", "2e", 0.8055, 0.25, 0.8509], ["O", "2e", 0.9411, 0.25, 0.0561], ["O", "2e", 0.9936, 0.25, 0.6945], ["O", "4f", 0.3616, 0.5238, 0.1624]]}}, "values": {"formation_energy_eV_per_atom": -2.863, "energy_above_hull_meV_per_atom": 145, "cohesive_energy_eV_per_atom": 6.12, "band_gap_eV": 4.19, "gap_is_direct": true, "least_direct_gap_eV": 4.19, "density_g_per_cm3": 4.43, "volume_Å3_per_atom": 25.07, "magnetic_order": "none", "formation_energy_with_spin_orbit_eV_per_atom": -2.862, "band_gap_with_spin_orbit_eV": 4.18, "least_direct_gap_with_spin_orbit_eV": 4.18, "dimensions_of_bonding": 3, "is_polar": false, "nearest_neighbours_Å": {"Ta–O": 1.84, "Ba–O": 2.62, "Rb–O": 2.76}, "neighbours": {"Rb": "6 O at 2.76 to 3.27 Å", "Ba": "8 O (6 at 2.62 to 2.87 and 2 at 3.56 Å) and 2 Ta at 3.48 and 3.49 Å", "Ta": "4 O (1 at 1.84 and 3 at 1.86 Å) [TaO₄ tetrahedron, angles 103 to 114°]", "O1": "1 Ta at 1.84 Å, 1 Rb at 2.76 Å and 3 Ba (1 at 2.87 and 2 at 3.56 Å)", "O2": "1 Ta at 1.86 Å, 1 Ba at 2.73 Å and 3 Rb (1 at 2.80 and 2 at 3.27 Å)", "O3": "1 Ta at 1.86 Å, 2 Ba at 2.62 and 2.79 Å and 1 Rb at 2.92 Å"}, "shortest_distances_of_other_pairs_Å": {"Rb–Ta": 3.65, "Rb–Ba": 3.94}, "lowest_mixture_of_other_formulas": [{"formula": "Rb2BaTa2O7", "space_group": "I4/mmm", "share_of_atoms": 0.686, "formation_energy_eV_per_atom": -3.031, "structure_is_from": "OQMD"}, {"formula": "RbBa3TaO6", "space_group": "R-3c", "share_of_atoms": 0.314, "formation_energy_eV_per_atom": -2.958, "structure_is_by_analogy": true}], "energy_above_that_mixture_meV_per_atom": 145}, "notes_on_the_results": {"notes": ["Through its 8 O, Ba shares edges with 4 Ba and 4 Ta, and corners with 2 Ba. Through its 4 O, Ta shares edges with 4 Ba. That count leaves out Rb.", "No moments survive from a start with parallel spins.", "The band gap is direct, at Γ."], "on_the_method": {"known_error": "On compounds with a large volume per atom in our tests, it missed measured formation enthalpies by 0.06 eV per atom and volumes by 1.7% on average. Its competing phases and elements may have used any of our builds. Put on one zero, their energies agreed within 0.13 meV per atom in nine of ten, but about one magnetic run in fifty ended in another state."}}, "run_times": {"relaxation_and_ground_state": ["The learned potential PET-MAD, first guess at the structure, which DFT may not use (14 atoms): 18 s on 4 vCPUs (AMD EPYC).", "r²SCAN+rVV10 single point, 2 runs (14 atoms): 8 s (36 k-points, spin-polarised) and 11 s (120 k-points) on 16 vCPUs (Intel Xeon).", "r²SCAN+rVV10 single point (14 atoms, 24 k-points): 13 s on 4 vCPUs (Intel Xeon).", "r²SCAN+rVV10 relaxation (14 atoms, 36 k-points, 6 steps): 9 s on 16 vCPUs (Intel Xeon).", "r²SCAN+rVV10 single point with band energies, 2 runs (14 atoms, 36 k-points): 6 s (bands at 22 k-points) and 12 s (bands at 84 k-points) on 16 vCPUs (Intel Xeon).", "r²SCAN+rVV10+SOC single point with band energies (14 atoms, 24 k-points, bands at 12 k-points): 18 s on 16 vCPUs (Intel Xeon).", "Together these used 19 vCPU-minutes."]}}